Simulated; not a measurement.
{"series": "Ions by the loss of I from SnMeIₙ, in the gas", "what_changes": "the number of I ligands, n", "about": "These values are gathered from the members' own records, and the series may have further members that aren't given here. A pair of members is compared in the methods that have both. The methods disagree on it if two put it in opposite orders, each by more than any stated margin, and it's otherwise too close to tell if one is within that margin. Signs are counted likewise. A percentage is null where the mean size is within the margin. Agreement between methods doesn't show that they're right.", "quantities": [{"quantity": "the threshold at 0 K of dissociative attachment, with the electron on what is lost, in eV", "methods_and_checks": ["A threshold is the least energy that an electron has to bring for the parts at rest, with no barrier or resonance calculated, and a negative one means that the step gives out energy. Single points in PySCF, in a triple-zeta basis with diffuse functions (quadruple zeta for CCSD(T)), on ωB97X-D3(BJ) structures, with a shared spin–orbit shift and, unless the value is vertical, zero-point energy. A member may never have been made. Each ion has the lowest form that any start reached. Other isomers weren't searched for, and may lie lower. Thresholds of attachment aren't checked against measurements."], "members": [{"member": "e⁻ + SnMeI → SnMe + I⁻", "ωB97M-V": -0.22, "PBE0-D3(BJ)": -0.12, "r²SCAN-D4": -0.17, "B2GP-PLYP-D3(BJ)": -0.04, "CCSD(T)": -0.19}, {"member": "e⁻ + SnMeI2 → SnMeI + I⁻", "ωB97M-V": -1.58, "PBE0-D3(BJ)": -1.41, "r²SCAN-D4": -1.39, "B2GP-PLYP-D3(BJ)": -1.47, "CCSD(T)": -1.6}, {"member": "e⁻ + SnMeI3 → SnMeI2 + I⁻", "ωB97M-V": -0.46, "PBE0-D3(BJ)": -0.43, "r²SCAN-D4": -0.56, "B2GP-PLYP-D3(BJ)": -0.34, "CCSD(T)": -0.42}], "agreement": {"margin": 0.05, "all methods": {"on_each_member's_sign": {"agree": 2, "disagree": 0, "too_close_to_tell": 1}, "on_each_pair's_order": {"agree": 3, "disagree": 0}}, "PBE0-D3(BJ) against ωB97M-V": {"on_each_member's_sign": {"agree": 3, "disagree": 0}, "on_each_pair's_order": {"agree": 3, "disagree": 0}, "mean_difference": 0.1, "mean_absolute_difference_as_percent_of_the_mean_size": 13.3, "mean_absolute_difference_in_changes_between_members_as_percent_of_their_mean_size": 10.3}, "r²SCAN-D4 against ωB97M-V": {"on_each_member's_sign": {"agree": 3, "disagree": 0}, "on_each_pair's_order": {"agree": 3, "disagree": 0}, "mean_difference": 0.0467, "mean_absolute_difference_as_percent_of_the_mean_size": 15.0, "mean_absolute_difference_in_changes_between_members_as_percent_of_their_mean_size": 21.3}, "B2GP-PLYP-D3(BJ) against ωB97M-V": {"on_each_member's_sign": {"agree": 2, "disagree": 0, "too_close_to_tell": 1}, "on_each_pair's_order": {"agree": 3, "disagree": 0}, "mean_difference": 0.137, "mean_absolute_difference_as_percent_of_the_mean_size": 18.1, "mean_absolute_difference_in_changes_between_members_as_percent_of_their_mean_size": 5.1}, "CCSD(T) against ωB97M-V": {"on_each_member's_sign": {"agree": 3, "disagree": 0}, "on_each_pair's_order": {"agree": 3, "disagree": 0}, "mean_difference": 0.0167, "mean_absolute_difference_as_percent_of_the_mean_size": 4.0, "mean_absolute_difference_in_changes_between_members_as_percent_of_their_mean_size": 4.4}}}, {"quantity": "the threshold at 0 K of dissociative ionisation, in eV", "methods_and_checks": ["A threshold is the least energy that an electron has to bring for the parts at rest, with no barrier or resonance calculated, and a negative one means that the step gives out energy. Single points in PySCF, in a triple-zeta basis with diffuse functions (quadruple zeta for CCSD(T)), on ωB97X-D3(BJ) structures, with a shared spin–orbit shift and, unless the value is vertical, zero-point energy. A member may never have been made. Each ion has the lowest form that any start reached. Other isomers weren't searched for, and may lie lower. The check that follows covers only the members that are marked as within it. On 16 measured thresholds of dissociative ionisation (of halomethanes, three hydrides and three carbonyls), ωB97M-V is off by a mean of 0.25 eV (2.1%), which passes the limit of 3% that was set beforehand, as do its trends."], "members": [{"member": "e⁻ + SnMeI → SnMe⁺ + I + 2 e⁻", "ωB97M-V": 9.43, "PBE0-D3(BJ)": 9.63, "r²SCAN-D4": 9.71, "B2GP-PLYP-D3(BJ)": 9.59, "CCSD(T)": 9.52}, {"member": "e⁻ + SnMeI2 → SnMeI⁺ + I + 2 e⁻", "ωB97M-V": 9.62, "PBE0-D3(BJ)": 9.7, "r²SCAN-D4": 9.7, "B2GP-PLYP-D3(BJ)": 9.66, "CCSD(T)": 9.64}, {"member": "e⁻ + SnMeI3 → SnMeI2⁺ + I + 2 e⁻", "ωB97M-V": 9.76, "PBE0-D3(BJ)": 9.8, "r²SCAN-D4": 9.78, "B2GP-PLYP-D3(BJ)": 9.79, "CCSD(T)": 9.75}], "agreement": {"margin": 0.05, "all methods": {"on_each_member's_sign": {"agree": 3, "disagree": 0}, "on_each_pair's_order": {"agree": 2, "disagree": 0, "too_close_to_tell": 1}}, "PBE0-D3(BJ) against ωB97M-V": {"on_each_member's_sign": {"agree": 3, "disagree": 0}, "on_each_pair's_order": {"agree": 3, "disagree": 0}, "mean_difference": 0.107, "mean_absolute_difference_as_percent_of_the_mean_size": 1.1, "mean_absolute_difference_in_changes_between_members_as_percent_of_their_mean_size": 48.5}, "r²SCAN-D4 against ωB97M-V": {"on_each_member's_sign": {"agree": 3, "disagree": 0}, "on_each_pair's_order": {"agree": 2, "disagree": 0, "too_close_to_tell": 1}, "mean_difference": 0.127, "mean_absolute_difference_as_percent_of_the_mean_size": 1.3, "mean_absolute_difference_in_changes_between_members_as_percent_of_their_mean_size": 78.8}, "B2GP-PLYP-D3(BJ) against ωB97M-V": {"on_each_member's_sign": {"agree": 3, "disagree": 0}, "on_each_pair's_order": {"agree": 3, "disagree": 0}, "mean_difference": 0.0767, "mean_absolute_difference_as_percent_of_the_mean_size": 0.8, "mean_absolute_difference_in_changes_between_members_as_percent_of_their_mean_size": 39.4}, "CCSD(T) against ωB97M-V": {"on_each_member's_sign": {"agree": 3, "disagree": 0}, "on_each_pair's_order": {"agree": 3, "disagree": 0}, "mean_difference": 0.0333, "mean_absolute_difference_as_percent_of_the_mean_size": 0.4, "mean_absolute_difference_in_changes_between_members_as_percent_of_their_mean_size": 30.3}}}, {"quantity": "the threshold at 0 K of dissociative attachment, with the electron on what remains, in eV", "methods_and_checks": ["A threshold is the least energy that an electron has to bring for the parts at rest, with no barrier or resonance calculated, and a negative one means that the step gives out energy. Single points in PySCF, in a triple-zeta basis with diffuse functions (quadruple zeta for CCSD(T)), on ωB97X-D3(BJ) structures, with a shared spin–orbit shift and, unless the value is vertical, zero-point energy. A member may never have been made. Each ion has the lowest form that any start reached. Other isomers weren't searched for, and may lie lower. Thresholds of attachment aren't checked against measurements."], "members": [{"member": "e⁻ + SnMeI → SnMe⁻ + I", "ωB97M-V": 1.88, "PBE0-D3(BJ)": 1.92, "r²SCAN-D4": 1.8, "B2GP-PLYP-D3(BJ)": 2.03, "CCSD(T)": 1.82}, {"member": "e⁻ + SnMeI2 → SnMeI⁻ + I", "ωB97M-V": -0.04, "PBE0-D3(BJ)": 0.16, "r²SCAN-D4": 0.14, "B2GP-PLYP-D3(BJ)": 0.11, "CCSD(T)": -0.05}, {"member": "e⁻ + SnMeI3 → SnMeI2⁻ + I", "ωB97M-V": -0.77, "PBE0-D3(BJ)": -0.58, "r²SCAN-D4": -0.65, "B2GP-PLYP-D3(BJ)": -0.63, "CCSD(T)": -0.74}], "agreement": {"margin": 0.05, "all methods": {"on_each_member's_sign": {"agree": 2, "disagree": 0, "too_close_to_tell": 1}, "on_each_pair's_order": {"agree": 3, "disagree": 0}}, "PBE0-D3(BJ) against ωB97M-V": {"on_each_member's_sign": {"agree": 2, "disagree": 0, "too_close_to_tell": 1}, "on_each_pair's_order": {"agree": 3, "disagree": 0}, "mean_difference": 0.143, "mean_absolute_difference_as_percent_of_the_mean_size": 16.0, "mean_absolute_difference_in_changes_between_members_as_percent_of_their_mean_size": 6.0}, "r²SCAN-D4 against ωB97M-V": {"on_each_member's_sign": {"agree": 2, "disagree": 0, "too_close_to_tell": 1}, "on_each_pair's_order": {"agree": 3, "disagree": 0}, "mean_difference": 0.0733, "mean_absolute_difference_as_percent_of_the_mean_size": 14.1, "mean_absolute_difference_in_changes_between_members_as_percent_of_their_mean_size": 9.8}, "B2GP-PLYP-D3(BJ) against ωB97M-V": {"on_each_member's_sign": {"agree": 2, "disagree": 0, "too_close_to_tell": 1}, "on_each_pair's_order": {"agree": 3, "disagree": 0}, "mean_difference": 0.147, "mean_absolute_difference_as_percent_of_the_mean_size": 16.4, "mean_absolute_difference_in_changes_between_members_as_percent_of_their_mean_size": 0.4}, "CCSD(T) against ωB97M-V": {"on_each_member's_sign": {"agree": 2, "disagree": 0, "too_close_to_tell": 1}, "on_each_pair's_order": {"agree": 3, "disagree": 0}, "mean_difference": -0.0133, "mean_absolute_difference_as_percent_of_the_mean_size": 3.7, "mean_absolute_difference_in_changes_between_members_as_percent_of_their_mean_size": 3.4}}}]}